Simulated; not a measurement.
{"formula": "IrTaO4", "space_group": "I4_1md", "property": "point defect", "of": {"defect": "Ir vacancy"}, "method": {"name": "r²SCAN supercell at one k-point, searched from several starting structures in PBEsol, corrected for its size, and set against HSE06's band edges", "program": "VASP 6.6.1, with our DFT code for the band edges and the permittivity, and pydefect 0.10.1 for the correction"}, "notes": ["Charges from +1 to −3 were calculated, in a supercell of 72 atoms whose images lie 9.6 Å apart. There, at one mean-value k-point, away from Γ, VASP relaxed 27 defect structures with PBEsol, and then, with r²SCAN, the best at each charge that the defect held. A relaxation stops, often at its first step in the second functional, once it is predicted to gain under 4 meV more in the first or 8 meV in the second, and that gain is counted. One that runs out of steps may have up to 50 meV left. The size correction (after Kumagai and Oba) uses a static permittivity of 19 to 25 by axis.", "At a charge of −1 or above, the vacancy's holes can bond the anions around it in many ways. So further starting structures brought those anions together, or moved one towards the empty site. The most promising new structures, if any, were also relaxed in r²SCAN, and count where it finds them clearly lower. A still lower one isn't ruled out.", "In such a compound of Ir and Ta, HSE06's gap may be too wide as well as too narrow, and the levels' depths err with it. The edges' error also passes into the formation energies of charged states, and of those with a shallow or localised carrier.", "The remaining notes are on the crystal's structure and ground state.", "In our tests on compounds of Rh, Ir, Pd, Pt or Au with oxygen or a halogen, the gap in r²SCAN was typically 30 to 50% narrower than HSE06's, which may itself be too wide.", "With spin–orbit coupling a gap in r²SCAN is usually too narrow, so it needn't be nearer the real one than the gap without."], "caution": "Some of these results are doubtful; see the notes after them.", "values": {"host_band_gap_eV": 2.5, "stable_charges": [-2, -3], "further_charges_may_be_stable": true, "transition_levels": [{"charges": "-2/-3", "above_valence_band_eV": null, "below_conduction_band_eV": null}], "formation_energy_with_fermi_level_at_valence_band_top_eV": {"-2": null, "-3": 2.46}, "formation_energy_with_fermi_level_in_mid_gap_eV": -1.29, "growth_for_these_energies": {"favours_the_defect": "most", "chemical_potentials_from_elements_at_0_K_eV": {"Ir": 0.0}, "in_equilibrium_with": ["the phases into which the crystal would decompose, in its place", "elemental Ir"]}}, "structure": {"cell": {"a": 6.756, "c": 5.97}, "sites": [["Ir", "4a", 0, 0, 0], ["Ta", "4a", 0, 0, 0.4809], ["O", "8b", 0, 0.1978, 0.7387], ["O", "8b", 0, 0.2054, 0.2591]], "relaxed_in": "r²SCAN", "starting_structure": "a calculated one from the Alexandria database"}, "ground_state": {"method": "r²SCAN", "program": "our DFT code", "energy_above_hull_meV_per_atom": 95, "magnetic_order": "none"}, "notes_on_the_results": {"notes": ["The perfect crystal gains by a distortion that a defect or a carrier set off in another calculation, so it is probably unstable at 0 K, and these numbers are for the undistorted form.", "Aligned by the mean electrostatic potential, HSE06's valence-band top lies 0.74 eV below r²SCAN's, and its conduction-band bottom 0.39 eV above r²SCAN's, whose gap is 1.37 eV with the supercell's settings. These values leave out spin–orbit coupling, which narrows the ground state's gap by 0.15 eV. Unless it is said below, a deep level stays put while those edges move, so its depth changes by that edge's shift.", "The level (−2/−3) isn't settled: at a charge of −2, no state was found that holds its hole, but with a calculated band mass of 1.2 free-electron masses that would be bound too tightly for a hydrogen-like model. It isn't known whether the defect can turn positive.", "At a charge of −3, its 6 nearest O (at first 1.99 to 2.08 Å away) move by up to 0.2 Å outwards.", "These energies put the crystal 95 meV per atom above its competing phases of other formulas, so it is taken as level with them, which narrows the chemical potentials' range or fixes them.", "These further numbers aren't settled. With a calculated band mass of 1.2 free-electron masses, a hydrogen-like model would bind the hole at a charge of −2 by roughly 0.29 eV, though it doesn't hold for so tight an orbit.", "Whether a charge more positive than −2 is stable isn't known, since that turns on an energy that this method can't give.", "These numbers aren't settled, and are only for information. With the Fermi level at the valence-band top, the formation energy came out at 2.05 eV or less at a charge of 0, 2.08 eV or less at −1 and 2.21 eV or less at −2. A bound isn't a run's energy, but that of the next charge with a weakly bound carrier added.", "O₂ is taken as no richer than at 1000 K and 1 bar, and all else is at 0 K. With the Fermi level less than 1.68 eV below the conduction-band bottom its energy is below zero, so it would form until it had pushed the Fermi level back. No growth is in equilibrium with so unstable a crystal. Its own atoms' chemical potentials are on average 0.09 eV higher than those that are used, and one element's may be many times that, which would shift the formation energies, but not the levels."], "on_the_method": {"known_error": "This sort of defect wasn't checked systematically, but donors' levels deeper than 0.1 eV were 0.4 eV from measured ones on average, and anion vacancies' 0.6 eV; formation energies were 0.5 eV off for Schottky and Frenkel pairs, nearly all in halides, and a like calculation of neutral oxygen vacancies was 0.8 eV off."}}, "run_times": {"this_property": ["Our DFT code, r²SCAN single point (12 atoms, 4×4×4 k-mesh): 7 s on 4 vCPUs (Intel Xeon).", "Our DFT code, HSE06 single point with band energies (12 atoms, 5×5×5 k-mesh, bands at 3 k-points): 36 s on 16 vCPUs (AMD EPYC).", "Our DFT code, r²SCAN single point with band energies (12 atoms, 5×5×5 k-mesh, bands at 4 k-points): 13 s on 4 vCPUs (Intel Xeon).", "Our DFT code, r²SCAN DFPT Γ-point phonons, permittivity and Born charges with their ground state (12 atoms, 192 k-points, further k-points of its own for the field's response): 47 s on 16 vCPUs (AMD EPYC).", "pydefect, finite-size charge corrections, 28 runs: 2 to 4 s each on 4 vCPUs, summing to 67 s.", "Its runs, timed or not, include those on the perfect crystal, and any on an element, but not those behind its hull of competing phases."]}}